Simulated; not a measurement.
{"formula": "PdInBi", "space_group": "Cmcm", "property": "plasma frequency and Fermi velocity", "method": {"name": "r²SCAN+rVV10", "program": "The DFT code and BoltzTraP2 26.3.1", "known_error": "In our tests on 28 metals, its plasma frequencies missed the measured ones by 13% in the median and were mostly too high, most of all in the magnets Fe and FeSn, at 1.7 and 2.6 times the measured."}, "notes": ["BoltzTraP2 interpolated the bands from 1758 irreducible k-points. The sums over the Fermi surface are at 300 K, without spin–orbit coupling. The plasma frequency is Drude's, unscreened. All electrons are taken to have one mean free path λ, which isn't calculated. Correlations that make electrons heavier are left out."], "structure": {"cell": {"a": 3.329, "b": 18.862, "c": 4.434}, "sites": [["Pd", "4c", 0, 0.0545, 0.25], ["In", "4c", 0, 0.4327, 0.25], ["Bi", "4c", 0, 0.6842, 0.25]], "relaxed_in": "r²SCAN+rVV10", "starting_structure": "a calculated one from the Alexandria database"}, "values": {"plasma_frequency_eV": 5.12, "rms_fermi_velocity_1e5_m_per_s": 7.8, "resistivity_times_mean_free_path_1e-16_ohm_m2": 15.4, "lowest_plasma_frequency_eV": 4.22, "highest_plasma_frequency_eV": 5.89, "resistivity_times_mean_free_path_along_best_axis_1e-16_ohm_m2": 11.6, "resistivity_times_mean_free_path_along_worst_axis_1e-16_ohm_m2": 21.6}, "ground_state": {"method": "r²SCAN+rVV10", "program": "dft", "energy_above_hull_meV_per_atom": 67, "magnetic_order": "none"}, "notes_on_the_results": {"notes": ["The plasma frequency is 5.89 eV along c, 5.11 along a and 4.22 along b, with a root mean square of 5.12. On their own k-mesh, these sums have 0.38 states per eV and atom at the Fermi level.", "The resistivity times λ is 11.6 × 10⁻¹⁶ Ω m² along c, 16.2 along a and 21.6 along b, with a harmonic mean of 15.4."]}, "run_times": {"this_property": ["r²SCAN+rVV10 single point with band energies (6 atoms, 384 k-points, bands at 108 k-points): 23 s on 4 vCPUs (Intel Xeon).", "r²SCAN+rVV10 single point with band energies, 6 runs (6 atoms, 384 k-points): from 6 s to 15 s (both of those: bands at 320 k-points) on 16 vCPUs, summing to 62 s.", "BoltzTraP2, band interpolation and Boltzmann transport, 4 runs (6 atoms, 4 bands): from 11 s (704 irreducible k-points) to 30 s (1,758 irreducible k-points) on 4 vCPUs (AMD EPYC), summing to 65 s.", "Together these used 22 vCPU-minutes."]}}